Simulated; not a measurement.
{"formula": "NbN", "space_group": "I4_1md", "property": "infrared spectrum", "method": {"name": "r²SCAN, from the harmonic vibrations at Γ and the Born charges", "program": "dft", "known_error": "In our tests of r²SCAN on 200 measured infrared and Raman lines of 41 crystals, half of the frequencies were within 1.6% and nine in ten within 7%, soft ones worst, but no intensity was compared with a measurement."}, "notes": ["Only a few kinds of bond are examined in naming a mode's motion, so it may also stretch others.", "The lines are at their harmonic, transverse frequencies. Stability away from Γ wasn't calculated. Intensities are areas, averaged over directions and for a mole of the formula as it's written. A relative one has the largest as 100, and is null where symmetry forbids the line. Brackets give the direction of the field that is absorbed. Only the main shares of the kinetic energy are given."], "caution": "The crystal's structure or ground state is in some doubt; see the notes after the results.", "structure": {"cell": {"a": 2.904, "c": 10.308}, "sites": [["Nb", "4a", 0, 0, 0], ["N", "4a", 0, 0, 0.4184]], "relaxed_in": "r²SCAN", "starting_structure": "a calculated one from the Alexandria database"}, "values": {"infrared_active_lines": 4, "strongest_line_cm-1": 514, "its_intensity_km_per_mol": 553, "total_intensity_km_per_mol": 998, "highest_polar_longitudinal_frequency_cm-1": 564, "lines": [{"frequency_cm-1": 220, "symmetry": "E (⊥ c)", "relative_intensity": 0, "raman_active": true, "kinetic_energy": "Nb 96%"}, {"frequency_cm-1": 363, "symmetry": "B1", "relative_intensity": null, "raman_active": true, "kinetic_energy": "Nb 97%"}, {"frequency_cm-1": 514, "symmetry": "E (⊥ c)", "relative_intensity": 100, "raman_active": true, "kinetic_energy": "N 94%", "motion": "stretches Nb–N"}, {"frequency_cm-1": 529, "symmetry": "A1 (∥ c)", "relative_intensity": 18, "raman_active": true, "kinetic_energy": "N 87%", "motion": "stretches Nb–N"}, {"frequency_cm-1": 531, "symmetry": "E (⊥ c)", "relative_intensity": 62, "raman_active": true, "kinetic_energy": "N 89%", "motion": "stretches Nb–N"}, {"frequency_cm-1": 585, "symmetry": "B1", "relative_intensity": null, "raman_active": true, "kinetic_energy": "N 97%"}]}, "ground_state": {"method": "r²SCAN", "program": "dft", "energy_above_hull_meV_per_atom": 40, "magnetic_order": "none"}, "notes_on_the_results": {"notes": ["By symmetry, the optical modes are 2B1, seen in Raman spectra alone; and A1 + 3E, seen in both Raman and infrared spectra.", "The Born charges, as means over directions and each element's atoms, are 1.89 for Nb and −1.89 for N. A line's dipole needn't follow from the mean Born charges, since their principal values run from 1.12 to 2.72 for Nb and from −2.95 to −1.12 for N.", "The remaining notes are on the crystal's structure and ground state.", "The crystal lies 40 meV per atom above another structure of this formula, one built by analogy with a form of TaN, in space group P-62m.", "Another structure of this formula, one from the Materials Project in space group P-6m2, lies 34 meV per atom below the crystal.", "At its size, the gap in r²SCAN is typically 20 to 40% too narrow, by our tests, and can be under half the real one."]}, "run_times": {"this_property": ["r²SCAN DFPT Γ-point phonons, permittivity and Born charges with their ground state (4 atoms, 512 k-points, 4,096-point k-mesh for the density and further k-points of its own for the field's response): 2.2 min on 4 vCPUs (Intel Xeon)."]}}